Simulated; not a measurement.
{"material": "amorphous SiO₂/largely crystalline HfO₂ with an oxide layer of 75% Rb and 25% Mg", "family": "dipole layers between amorphous silica and largely crystalline hafnia", "design": {"dopant": "Rb", "codopant": "Mg", "share": 25}, "added_cations_1e14_per_cm2": {"Mg": 1.81, "Rb": 5.44}, "method": "Learned potentials made this structure. NEP89 quenched the two films, and PET-MAD relaxed them, and then, with every mass set to 25 u, melted the middle of the stack at 5000 K, held it at 3200 K for 4.5 ps, cooled it to 1400 K in 9 ps and then to 100 K, and relaxed it. r²SCAN at 500 eV (PAW, Γ point, dipole correction) then relaxed it for up to 12 steps, towards 0.12 eV/Å. Atoms tagged 0 stayed where the potentials put them, and those tagged 2 moved as one body. The undoped stacks' and crystalline oxides' values were calculated beforehand in the DFT code, with the same PAW files. A threshold shift is the vacuum step of a blank, which is the same stack with a layer of HfO₂, less this stack's.", "check_against_measurements": "This method missed its check: for six elements, differences between mean shifts were 0.32 V off, where 0.25 was allowed and predicting no change gives 0.44. That supports a large change's direction, and not its size. The other quantities are unchecked. No measured shift was compared for Rb.", "limits": "There is no silicon channel, gate metal or fixed charge, and the layer was put at the interface by hand. The potentials have no explicit long-range electrostatics. PET-MAD's energies favour large dipoles more than r²SCAN's do, so it probably exaggerates differences between layers. The slab's free faces can set its gap. The melt's height is fixed by an assumed volume for each oxide, which the added thickness mostly repeats.", "note": "This is one small glass. Its step scatters from glass to glass by 0.6 to 1.2 V, depending on the layer, so only the mean of many is a prediction. A state's shares are as the DFT code divides it among the atoms, and another division would give other shares.", "zero_of_the_shifts": "The blank only adds HfO₂ to HfO₂, which should shift nothing, yet its vacuum step lies 0.26 ± 0.05 V from that of the stack with no layer, for an unknown cause. So the zero of these shifts is unsure by about that much, and those from the blank were mostly more negative than the measured ones.", "threshold_shift_of_all_cells_V": {"mean": -1.719, "standard_error": 0.12, "cells": 122, "mean_from_the_stack_with_no_layer": -1.463}, "r2SCAN": {"vacuum_step_hafnia_less_silica_eV": 1.546, "slab_gap_eV": 2.5, "highest_filled_state_shares": {"O": 0.95, "Si": 0.0, "Hf": 0.05, "Mg": 0.0, "Rb": 0.0}, "lowest_empty_state_shares": {"O": 0.68, "Si": 0.19, "Hf": 0.0, "Mg": 0.0, "Rb": 0.12}, "threshold_shift_V": -3.49, "largest_force_left_eV_per_angstrom": 0.101, "dopants": {"Mg": {"effective_coordination_number": 4.15, "oxygen_bond_angstrom": 1.989, "share_of_its_oxygens_on_Si": 0.5, "share_of_its_oxygens_on_Hf": 0.62}, "Rb": {"effective_coordination_number": 5.43, "oxygen_bond_angstrom": 2.843, "share_of_its_oxygens_on_Si": 0.68, "share_of_its_oxygens_on_Hf": 0.54}}, "Si_O_Si_bridges": 42, "oxygens_on_one_Si": 12, "O_O_bonds": 0}, "structure_from_the_learned_potentials": {"cell_angstrom": [10.5, 10.5, 29.0], "elements": "O O O O O Si Si O Si Si Si Si O O O O O O Si O O O Si O Si Si O Si Si O O O O O O Si O O O O Si O O O O Si Si Si O O O Si Si Si O O O O O O O Si O O O Si O O Si Si O O Hf Hf O Hf Hf O Hf O O O O O Hf O O O O Hf O O Hf Hf Hf Hf Hf O Hf O O Hf Hf O O O O O O O O Hf O O Hf O Hf O O O O O Hf O O Hf O O O O O Hf O O O O Hf O Hf O O O Hf O Mg Rb O O Rb Rb O O O Mg Rb Rb Rb", "tags": "1110001010101101001111000100110001011100111010110101001111011100011100002121211222111211111221211111222121112222222222212111111221222111211212221111111111111", "positions_angstrom": [[9.488, 9.535, 10.429], [1.537, 7.778, 10.03], [4.939, 10.397, 14.263], [3.056, 2.138, 5.274], [9.836, 2.84, 7.566], [6.588, 8.017, 8.523], [10.414, 5.16, 11.386], [6.633, 6.939, 7.319], [2.941, 8.204, 9.357], [5.746, 5.693, 6.831], [4.89, 4.036, 11.095], [9.728, 3.36, 6.012], [6.598, 0.925, 16.187], [0.939, 2.409, 16.489], [7.892, 8.933, 8.368], [1.19, 2.348, 12.068], [4.562, 0.267, 6.441], [6.863, 2.815, 7.506], [5.091, 6.984, 10.935], [9.397, 1.323, 12.23], [4.491, 5.518, 10.569], [6.382, 7.377, 10.011], [1.737, 2.535, 6.107], [1.404, 1.349, 7.183], [3.181, 6.99, 6.686], [0.259, 7.029, 9.294], [0.522, 5.616, 8.515], [4.098, 9.515, 7.307], [8.911, 1.039, 13.827], [2.292, 4.316, 13.41], [2.936, 9.624, 8.459], [5.341, 8.984, 8.196], [10.031, 4.957, 6.137], [9.738, 10.326, 14.528], [1.696, 6.51, 6.285], [10.261, 2.27, 11.253], [3.984, 8.17, 10.626], [1.45, 4.744, 11.003], [3.284, 7.019, 8.321], [5.412, 4.876, 8.192], [6.057, 5.612, 13.415], [0.253, 1.768, 9.777], [3.566, 3.139, 11.385], [1.871, 3.975, 6.876], [5.62, 4.252, 12.515], [6.883, 3.196, 5.911], [1.245, 5.396, 14.068], [1.158, 3.98, 16.493], [3.531, 8.483, 6.185], [2.064, 6.661, 14.542], [0.426, 2.668, 5.151], [2.16, 3.633, 11.963], [5.512, 3.273, 8.306], [0.095, 1.511, 8.139], [9.88, 6.444, 10.565], [9.574, 3.769, 11.229], [0.303, 4.658, 15.202], [10.485, 5.592, 12.975], [6.562, 4.777, 5.782], [2.643, 4.45, 16.15], [10.225, 8.161, 8.294], [9.316, 9.45, 8.88], [9.449, 0.382, 8.041], [4.343, 6.039, 6.106], [8.344, 2.953, 5.304], [6.404, 10.433, 14.862], [5.593, 3.084, 9.941], [5.516, 6.919, 12.492], [0.892, 5.282, 6.977], [4.426, 1.811, 6.064], [4.299, 2.592, 7.487], [5.72, 2.302, 5.216], [7.447, 1.834, 23.419], [0.427, 3.721, 19.701], [2.194, 0.69, 23.838], [9.182, 5.694, 17.598], [3.946, 1.84, 23.418], [3.458, 8.033, 16.64], [6.617, 0.03, 18.48], [2.191, 5.944, 23.846], [0.443, 3.093, 21.84], [9.194, 8.383, 23.787], [8.067, 4.623, 16.101], [7.406, 5.776, 18.502], [3.624, 6.229, 15.987], [5.698, 0.69, 23.841], [7.165, 1.675, 19.35], [1.972, 9.707, 19.959], [0.076, 9.238, 17.792], [7.302, 3.631, 19.547], [9.053, 3.386, 18.132], [0.441, 5.619, 22.031], [3.942, 7.094, 23.416], [0.483, 0.814, 17.721], [9.194, 9.751, 22.309], [8.898, 9.104, 16.404], [7.409, 7.784, 19.776], [5.549, 4.389, 20.191], [0.306, 8.431, 19.689], [5.552, 7.098, 19.871], [9.192, 5.942, 23.849], [0.443, 1.836, 23.419], [5.695, 9.755, 22.313], [0.636, 4.783, 17.818], [5.694, 5.946, 23.845], [2.229, 4.528, 20.163], [9.347, 7.182, 16.27], [4.495, 5.624, 17.68], [7.446, 0.368, 22.021], [5.693, 3.132, 23.793], [9.195, 3.128, 23.801], [2.193, 9.757, 22.31], [2.19, 8.385, 23.782], [0.443, 8.345, 21.829], [7.444, 7.091, 23.418], [0.443, 0.372, 22.023], [9.193, 4.501, 22.326], [7.453, 3.091, 21.84], [5.69, 8.386, 23.788], [6.255, 9.546, 20.119], [3.944, 8.346, 21.83], [0.801, 1.877, 19.311], [4.005, 5.966, 19.645], [9.172, 9.374, 20.229], [7.226, 9.072, 15.236], [7.978, 2.535, 16.666], [9.133, 4.388, 20.295], [7.448, 8.34, 21.831], [3.943, 5.618, 22.033], [9.003, 0.707, 17.13], [3.947, 0.372, 22.025], [5.694, 4.506, 22.323], [2.196, 3.131, 23.793], [4.706, 10.374, 18.147], [7.613, 8.796, 17.969], [5.294, 5.682, 14.879], [0.442, 7.093, 23.415], [2.236, 0.077, 17.203], [3.148, 9.18, 18.31], [9.192, 0.685, 23.839], [6.362, 3.306, 17.572], [7.446, 5.618, 22.032], [2.191, 4.504, 22.322], [3.946, 3.094, 21.836], [8.89, 4.525, 14.371], [8.365, 8.187, 12.663], [7.358, 0.567, 13.609], [2.578, 7.298, 19.165], [5.593, 0.44, 11.534], [2.382, 9.504, 14.77], [9.559, 6.922, 19.218], [8.826, 2.477, 14.622], [7.626, 5.614, 13.434], [6.292, 5.143, 16.966], [3.742, 2.079, 19.523], [4.028, 1.985, 16.02], [1.087, 9.896, 11.821]]}, "structure_after_r2SCAN": {"cell_angstrom": [10.5, 10.5, 29.0], "elements": "O O O O O Si Si O Si Si Si Si O O O O O O Si O O O Si O Si Si O Si Si O O O O O O Si O O O O Si O O O O Si Si Si O O O Si Si Si O O O O O O O Si O O O Si O O Si Si O O Hf Hf O Hf Hf O Hf O O O O O Hf O O O O Hf O O Hf Hf Hf Hf Hf O Hf O O Hf Hf O O O O O O O O Hf O O Hf O Hf O O O O O Hf O O Hf O O O O O Hf O O O O Hf O Hf O O O Hf O Mg Rb O O Rb Rb O O O Mg Rb Rb Rb", "tags": "1110001010101101001111000100110001011100111010110101001111011100011100002121211222111211111221211111222121112222222222212111111221222111211212221111111111111", "positions_angstrom": [[9.53, 9.489, 10.403], [1.536, 7.793, 10.009], [5.138, 10.391, 14.259], [3.056, 2.138, 5.274], [9.836, 2.84, 7.566], [6.588, 8.017, 8.523], [10.5, 5.19, 11.365], [6.633, 6.939, 7.319], [2.951, 8.204, 9.366], [5.746, 5.693, 6.831], [4.958, 4.035, 11.082], [9.728, 3.36, 6.012], [6.831, 0.957, 16.127], [1.163, 2.451, 16.367], [7.892, 8.933, 8.368], [1.275, 2.378, 12.013], [4.562, 0.267, 6.441], [6.863, 2.815, 7.506], [5.124, 6.972, 10.937], [9.472, 1.336, 12.13], [4.53, 5.511, 10.558], [6.394, 7.367, 9.99], [1.737, 2.535, 6.107], [1.404, 1.349, 7.183], [3.181, 6.99, 6.686], [0.255, 7.045, 9.286], [0.522, 5.616, 8.515], [4.098, 9.515, 7.307], [9.057, 1.074, 13.753], [2.428, 4.363, 13.32], [2.936, 9.624, 8.459], [5.341, 8.984, 8.196], [10.031, 4.957, 6.137], [9.938, 10.355, 14.356], [1.696, 6.51, 6.285], [10.341, 2.306, 11.216], [4.0, 8.143, 10.623], [1.523, 4.767, 10.924], [3.284, 7.019, 8.321], [5.412, 4.876, 8.192], [6.21, 5.594, 13.352], [0.315, 1.79, 9.738], [3.634, 3.133, 11.326], [1.871, 3.975, 6.876], [5.717, 4.234, 12.478], [6.883, 3.196, 5.911], [1.421, 5.455, 14.026], [1.375, 4.019, 16.402], [3.531, 8.483, 6.185], [2.26, 6.723, 14.444], [0.426, 2.668, 5.151], [2.24, 3.666, 11.898], [5.512, 3.273, 8.306], [0.095, 1.511, 8.139], [9.9, 6.454, 10.552], [9.66, 3.803, 11.198], [0.48, 4.704, 15.14], [10.643, 5.654, 12.93], [6.562, 4.777, 5.782], [2.846, 4.51, 16.012], [10.23, 8.155, 8.25], [9.327, 9.437, 8.862], [9.449, 0.382, 8.041], [4.343, 6.039, 6.106], [8.344, 2.953, 5.304], [6.614, 10.446, 14.836], [5.655, 3.08, 9.92], [5.612, 6.905, 12.463], [0.892, 5.282, 6.977], [4.426, 1.811, 6.064], [4.299, 2.592, 7.487], [5.72, 2.302, 5.216], [7.742, 1.937, 23.302], [0.74, 3.808, 19.629], [2.49, 0.794, 23.722], [9.437, 5.735, 17.517], [4.242, 1.944, 23.302], [3.7, 8.105, 16.515], [6.894, 0.094, 18.394], [2.486, 6.047, 23.73], [0.739, 3.197, 21.723], [9.49, 8.487, 23.671], [8.255, 4.679, 16.013], [7.672, 5.798, 18.433], [3.848, 6.289, 15.927], [5.994, 0.794, 23.725], [7.535, 1.758, 19.159], [2.208, 9.825, 19.784], [0.353, 9.282, 17.655], [7.591, 3.719, 19.47], [9.319, 3.475, 18.003], [0.737, 5.723, 21.915], [4.237, 7.197, 23.3], [0.752, 0.87, 17.64], [9.49, 9.855, 22.193], [9.164, 9.129, 16.354], [7.688, 7.851, 19.693], [5.836, 4.483, 20.081], [0.588, 8.5, 19.588], [5.832, 7.194, 19.73], [9.487, 6.045, 23.732], [0.739, 1.94, 23.303], [5.991, 9.858, 22.197], [0.904, 4.846, 17.725], [5.989, 6.05, 23.729], [2.53, 4.638, 20.047], [9.598, 7.21, 16.151], [4.712, 5.683, 17.59], [7.742, 0.472, 21.904], [5.989, 3.236, 23.677], [9.49, 3.232, 23.685], [2.489, 9.861, 22.193], [2.486, 8.488, 23.666], [0.738, 8.449, 21.713], [7.74, 7.194, 23.302], [0.738, 0.476, 21.907], [9.489, 4.604, 22.21], [7.749, 3.195, 21.724], [5.986, 8.49, 23.672], [6.547, 9.641, 20.027], [4.24, 8.449, 21.713], [1.142, 1.995, 19.17], [4.272, 6.06, 19.581], [9.472, 9.472, 20.098], [7.454, 9.098, 15.178], [8.197, 2.592, 16.618], [9.436, 4.494, 20.167], [7.744, 8.444, 21.715], [4.238, 5.722, 21.916], [9.288, 0.753, 16.989], [4.243, 0.475, 21.909], [5.989, 4.61, 22.207], [2.491, 3.235, 23.677], [4.974, 10.448, 18.067], [7.873, 8.855, 17.874], [5.493, 5.694, 14.811], [0.738, 7.196, 23.299], [2.502, 0.164, 17.072], [3.414, 9.27, 18.192], [9.488, 0.789, 23.723], [6.572, 3.358, 17.49], [7.741, 5.721, 21.916], [2.486, 4.608, 22.206], [4.241, 3.197, 21.72], [9.056, 4.558, 14.304], [8.453, 8.191, 12.728], [7.509, 0.597, 13.551], [2.857, 7.394, 19.057], [5.626, 0.508, 11.648], [2.606, 9.568, 14.691], [9.814, 7.01, 19.087], [9.008, 2.513, 14.527], [7.78, 5.581, 13.28], [6.515, 5.195, 16.926], [4.056, 2.189, 19.408], [4.29, 2.062, 16.002], [1.036, 9.833, 11.946]]}, "run_times": ["melt and quench of 2 cells with the learned potential PET-MAD, 64 runs (157 atoms): 2,213 to 6,063 s each on 4 vCPUs (AMD EPYC, Intel Xeon).", "r²SCAN relaxation, 122 runs (157 atoms): 121 to 1,077 s each on 16 vCPUs (AMD EPYC, Intel Xeon).", "HSE06 single point, 4 runs (157 atoms): 434 to 821 s each on 16 vCPUs (AMD EPYC, Intel Xeon)."]}